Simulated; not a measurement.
{"material": "amorphous As₂₇Sb₂₃Se₅₀", "nominal_atomic_percent": {"As": 27.0, "Sb": 23.0, "Se": 50.0}, "how_its_cells_were_made": "A learned potential (a NEP) cooled 6 melts of about 100 atoms (starting temperature 1200 K) at 0.7 K/ps, under 0.3 GPa, and another, PET-MAD, annealed them. VASP, in r²SCAN+rVV10 without spin, then relaxed each glass's atoms and volume at 0 K. The melts were cooled under a load, which was chosen to bring six trial glasses near their measured densities. So fast a quench leaves more disorder than a real glass has, and the composition may really crystallise or unmix.", "cell": "Number 2 of 6. One cell's values scatter about the glass's.", "atoms_in_the_cell": {"As": 27, "Sb": 23, "Se": 50}, "structure": {"method": "A learned potential's quench, last relaxed in r²SCAN+rVV10 by our DFT code.", "cubic_cell_side_angstrom": 14.403, "positions_angstrom": {"As": [[3.67, 9.66, 7.7], [13.14, 12.64, 2.08], [3.71, 0.21, 12.49], [13.58, 0.56, 5.61], [1.59, 12.42, 14.01], [0.9, 10.08, 0.16], [6.83, 10.93, 11.32], [8.07, 11.44, 5.38], [3.91, 8.72, 2.16], [9.4, 10.3, 8.51], [12.68, 5.73, 4.53], [4.76, 12.97, 14.05], [5.2, 2.72, 0.31], [0.15, 2.67, 6.38], [14.35, 12.34, 12.15], [4.83, 4.25, 2.26], [11.05, 3.37, 4.89], [0.16, 14.1, 0.74], [5.01, 9.61, 12.54], [10.81, 7.92, 10.07], [12.16, 5.07, 0.27], [8.59, 7.36, 11.07], [2.49, 14.07, 5.83], [13.18, 14.32, 13.11], [1.02, 0.32, 3.97], [10.26, 1.07, 8.68], [2.93, 1.84, 14.22]], "Sb": [[10.45, 12.31, 4.43], [3.57, 4.61, 11.39], [1.3, 5.71, 2.54], [7.5, 4.38, 4.71], [5.96, 1.46, 11.8], [8.63, 12.16, 0.9], [14.26, 8.02, 7.93], [0.76, 12.38, 7.05], [6.08, 7.05, 13.93], [10.53, 1.08, 1.04], [11.38, 9.76, 11.9], [5.34, 9.15, 5.56], [6.13, 6.29, 8.19], [4.91, 11.98, 3.21], [7.11, 13.93, 9.96], [7.93, 2.53, 8.18], [9.99, 2.96, 12.03], [9.7, 7.52, 0.5], [13.82, 2.43, 8.96], [1.09, 14.21, 10.56], [10.45, 8.43, 4.69], [12.13, 5.84, 11.1], [1.99, 8.13, 10.99]], "Se": [[12.36, 3.1, 13.23], [6.18, 0.67, 7.83], [7.35, 7.71, 6.36], [0.6, 6.11, 5.05], [4.44, 2.74, 9.94], [9.95, 3.98, 2.92], [2.93, 10.46, 11.62], [7.26, 9.45, 9.44], [12.33, 7.6, 3.04], [6.11, 2.62, 3.45], [13.34, 14.27, 9.03], [10.29, 10.61, 2.5], [4.81, 7.66, 11.17], [7.47, 6.9, 1.75], [10.22, 0.57, 11.06], [13.11, 10.5, 0.99], [2.53, 7.54, 8.35], [6.62, 10.72, 1.77], [1.87, 3.62, 13.04], [8.76, 2.26, 5.71], [13.86, 4.05, 1.69], [14.12, 5.79, 9.35], [2.16, 10.34, 6.0], [6.97, 13.58, 13.43], [9.29, 5.81, 12.96], [8.25, 5.49, 9.51], [6.46, 13.17, 4.93], [5.68, 4.24, 6.72], [4.0, 7.37, 4.19], [3.64, 7.01, 0.47], [4.42, 14.13, 1.78], [5.72, 4.44, 13.04], [8.63, 12.38, 7.55], [11.34, 3.21, 8.61], [5.18, 12.25, 10.18], [8.66, 2.26, 14.12], [13.26, 6.8, 13.27], [10.41, 11.58, 10.29], [11.08, 13.36, 13.88], [8.77, 14.22, 2.54], [14.22, 9.61, 9.96], [12.15, 1.5, 3.91], [2.32, 1.74, 7.0], [2.7, 3.61, 3.16], [11.62, 10.37, 5.9], [0.68, 12.37, 3.55], [11.44, 6.61, 6.42], [9.06, 9.56, 13.35], [2.42, 12.65, 9.0], [1.61, 9.36, 2.37]]}}, "density": {"method": "The volume that VASP's r²SCAN+rVV10 gave after the learned potential's quench.", "known_error": "It was about 4% under the measured density in 32 chalcogenide glasses and films.", "g_per_cm3": 4.88}, "thermal_conductivity": {"method": "Calculated by the harmonic theory of Allen and Feldman, in r²SCAN+rVV10 without spin, by our plane-wave PAW DFT code. That relaxed the cell's atoms again at its volume, to 0.003 eV/Å, and found its force constants by perturbation theory, at 300 eV and Γ. They were interpolated to 4×4×4 wavevectors, with the long-ranged forces of the Born charges. A mode's diffusivity sums its couplings to the others by the heat flux, and we gave that sum's delta function a Gaussian's standard deviation of 0.36 meV, which is four spacings of the lower half of the modes. The modes have Bose–Einstein statistics, and the structure is frozen at every temperature. Anharmonicity, the long free paths of sound waves, any electrons' heat and a film's interfaces are left out.", "known_error": "It usually reads low, and it failed its check on changes. For about 35 chalcogenide glasses and films at room temperature, it gave a median of about 0.75 of the measured value, and 0.6 to 1.15 for eight in ten. Most bulk selenides read about 0.7, as did Ge₂Sb₂Te₅, the best-measured film, while one laboratory's films and two Te-rich glasses mostly read high. It followed the changes among bulk Ge–Ga–Se glasses, but among like tellurides it did worse than assuming none. Other temperatures are unchecked, and many such glasses soften or crystallise below 600 K.", "at_300_k_w_per_m_k": 0.151, "along_x_y_and_z_at_300_k_w_per_m_k": [0.143, 0.15, 0.161], "by_temperature_w_per_m_k": {"100 K": 0.138, "150 K": 0.145, "200 K": 0.149, "250 K": 0.15, "300 K": 0.151, "400 K": 0.152, "500 K": 0.152, "600 K": 0.153}}, "dielectric_response": {"method": "Perturbation theory in r²SCAN+rVV10 by our DFT code, on one shifted k-point, with the ions' part from the harmonic modes at Γ. One soft mode can dominate that part in a cell.", "known_error": "These weren't checked against measurements, and defect levels in a quenched cell's gap can inflate them. In 99 chalcogenide cells the electronic constant was a median 6% above that of a method in VASP, and the static one 9%.", "electronic_dielectric_constant": 10.6, "static_dielectric_constant": 21.3, "mean_born_charges_e": {"As": 0.88, "Sb": 2.61, "Se": -1.68}}, "run_times": ["r²SCAN+rVV10 relaxation, perturbation theory with a field and Allen–Feldman sums in our DFT code (100 atoms): 1,220 s on 16 vCPUs (AMD EPYC)."]}